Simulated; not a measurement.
{"formula": "SrMo4O12", "space_group": "Im-3m", "property": "plasma frequency and Fermi velocity", "method": {"name": "r²SCAN+U (U = 2.7 eV on Mo)", "program": "The DFT code and BoltzTraP2 26.3.1", "known_error": "In our tests on 28 metals, its plasma frequencies missed the measured ones by 13% in the median and were mostly too high, most of all in the magnets Fe and FeSn, at 1.7 and 2.6 times the measured."}, "notes": ["BoltzTraP2 interpolated the bands from 47 irreducible k-points. The sums over the Fermi surface are at 300 K, without spin–orbit coupling. The plasma frequency is Drude's, unscreened. All electrons are taken to have one mean free path λ, which isn't calculated. Correlations that make electrons heavier are left out.", "These figures depend on the U, and this method can leave a real Mott insulator metallic.", "These are the figures of the magnetic order that is given, and can change much with that order.", "The remaining notes are on the crystal's structure and ground state.", "r²SCAN+U can choose the wrong magnetic order, or give one to a crystal that really has none."], "caution": "The crystal's structure or ground state is in some doubt; see the notes after the results.", "values": {"plasma_frequency_eV": 4.19, "rms_fermi_velocity_1e5_m_per_s": 7.11, "resistivity_times_mean_free_path_1e-16_ohm_m2": 20.0, "spin_polarisation_of_current_percent": 18}, "structure": {"cell": {"a": 7.673}, "sites": [["Sr", "2a", 0, 0, 0], ["Mo", "8c", 0.25, 0.25, 0.25], ["O", "24h", 0, 0.2464, 0.2464]], "relaxed_in": "r²SCAN+U (U = 2.7 eV on Mo)", "starting_structure": "a calculated one from the Alexandria database"}, "ground_state": {"method": "r²SCAN+U", "program": "dft", "energy_above_hull_meV_per_atom": 91, "magnetic_order": "ferromagnetic", "kind_of_order_is_decided_in_this_method": false}, "notes_on_the_results": {"notes": ["The mean plasma frequency is 3.23 eV for the majority spin and 2.68 eV for the minority spin, which add in squares. In these sums the two spins have 0.09 and 0.08 states per eV and atom, with root-mean-square velocities of 7.48 and 6.67 × 10⁵ m/s. With one relaxation time, the current's spin polarisation is 18%, in favour of the majority spin.", "The remaining notes are on the crystal's structure and ground state.", "The crystal comes out as a metal with its U, which suits insulators: a U favours moments, and an order of charges or orbitals that would open a gap can be missed."]}, "run_times": {"this_property": ["r²SCAN+U single point with band energies, 3 runs (17 atoms, 10×10×10 k-mesh, spin-polarised): from 19 s (bands at 20 k-points) to 72 s (bands at 320 k-points) on 16 vCPUs (Intel Xeon), summing to 1.9 min.", "BoltzTraP2, band interpolation and Boltzmann transport, 2 runs (17 atoms, 6 bands): 7 s (20 irreducible k-points) and 8 s (47 irreducible k-points) on 4 vCPUs (Intel Xeon).", "Together these used 32 vCPU-minutes."]}}